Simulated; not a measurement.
{"formula": "Sr2Ca3Sn4", "space_group": "P2_1/c", "property": "Mössbauer parameters", "of": {"nucleus": "119Sn"}, "method": {"name": "r²SCAN", "program": "dft", "known_error": "In our tests its isomer shifts missed 27 measured ones by 0.12 mm/s on average, and its splittings were typically a quarter off, and too large for tin(II)."}, "notes": ["The parameters are for atoms at rest. Velocities are for the γ ray of 23.87 keV. The splitting has the sign of eQVzz, for the excited level's tabulated quadrupole moment Q of −132 mb (Stone, IAEA, INDC(NDS)-0833, 2021). A site's number counts its element's sites in the structure's order.", "The isomer shift is against CaSnO₃ or SnO₂, from the density at the nucleus by a straight line that is fitted to the measured shifts of 27 sites. How well it ranks similar crystals hasn't been tested.", "Spin–orbit coupling is left out, which can move the gradients at and beside Sn. In our tests it moved some heavy elements' by next to nothing, and Bi's in Bi₂Se₃ by over half.", "Where the asymmetry is near 1, the signs and Vzz's axis say little."], "structure": {"cell": {"a": 8.722, "b": 8.579, "c": 8.244, "beta": 106.97}, "sites": [["Sr", "4e", 0.303, 0.175, 0.4282], ["Ca", "2a", 0, 0, 0], ["Ca", "4e", 0.2511, 0.6759, 0.2513], ["Sn", "4e", 0.0016, 0.1214, 0.6219], ["Sn", "4e", 0.4255, 0.5318, 0.6336]], "relaxed_in": "r²SCAN", "starting_structure": "a calculated one from the Alexandria database"}, "values": {"sites": {"Sn1": {"isomer_shift_mm_per_s": 1.94, "quadrupole_splitting_mm_per_s": -1.06, "Vzz_1e21_V_per_m2": 12.4, "asymmetry": 0.44, "Vzz_axis": "towards a neighbouring Sn"}, "Sn2": {"isomer_shift_mm_per_s": 2.02, "quadrupole_splitting_mm_per_s": -0.9, "Vzz_1e21_V_per_m2": 9.5, "asymmetry": 0.95, "Vzz_axis": "towards a neighbouring Sn"}}, "mean_isomer_shift_mm_per_s": 1.98}, "ground_state": {"method": "r²SCAN", "program": "dft", "energy_above_hull_meV_per_atom": 12, "magnetic_order": "none"}, "notes_on_the_results": {"notes": ["By Löwdin's projections, Sn1's valence shell holds 1.40 s and 3.28 p electrons, of which the p orbital along the axis of Vzz holds 0.91 electrons, and the two across it 1.18 each on average; Sn2's valence shell holds 1.42 s and 3.18 p electrons, of which the p orbital along the axis of Vzz holds 0.91 electrons, and the two across it 1.14 each on average. These counts move charge from anions to cations, so they compare only between sites with like neighbours, and to about 0.03 electron. In our tests such counts followed large changes of a gradient, but not always those of about 10%. In a few test crystals an s electron was worth about +3.6 mm/s of shift, and a p electron −0.4."]}, "run_times": {"this_property": ["r²SCAN single point with electric field gradients, 2 runs (18 atoms): 20 s (144 k-points) and 24 s (320 k-points) on 16 vCPUs (AMD EPYC).", "r²SCAN single point (18 atoms, 144 k-points): 36 s on 16 vCPUs (AMD EPYC).", "Together these used 21 vCPU-minutes."]}}